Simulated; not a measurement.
{"formula": "UNiAs2", "space_group": "P4/nmm", "property": "electric field gradients and quadrupole couplings", "method": {"name": "r²SCAN", "program": "our DFT code", "known_error": "In our tests on 74 crystals, none a known magnet or with a U, 83 quadrupole couplings lay typically 10% from the measured ones, but small ones can be far off, and in four salts with nearly degenerate d orbitals Fe's Mössbauer splittings were mostly 1.6 to 3 times too large."}, "notes": ["The gradients are for atoms at rest. Vzz is the tensor's principal value of largest size. A coupling is the size of eQVzz/h, for the isotope's tabulated quadrupole moment Q (Stone, IAEA, INDC(NDS)-0833, 2021). A site's number counts its element's sites in the structure's order.", "Spin–orbit coupling is left out, which can move the gradients at and beside U. In our tests it moved some heavy elements' by next to nothing, and Bi's in Bi₂Se₃ by over half.", "The gradient at Ni is less sure than the known error says. In our repeats of gradients over 0.3 × 10²¹ V/m² that passed our other checks, our DFT code's and VASP's sizes differed by over a quarter at 17 of 48 sites of Ni and 12 of 44 of Ir, against 4% of all others.", "The gradients are those of the magnetic state, whose order, uneven filling of the orbitals or slight distortion can give a site a gradient or an asymmetry that the structure's symmetry forbids. Where it makes a site's atoms differ, the largest is given. An NQR line leaves out the hyperfine field of that order, which would split it.", "The remaining notes are on the crystal's structure and ground state.", "A partly filled 5f shell has several states in r²SCAN, and a calculation can end in one that is up to 0.1 eV per atom above the lowest, with another gap and another ranking of the magnetic orders. In our tests, r²SCAN's volumes for metals with moments on uranium ran from 4% too small to 7% too large.", "DFT can miss strong correlation in the 5f bands of uranium, so the real states at the Fermi level may be quite different.", "r²SCAN can give a metal moments that are too large, or that the real one lacks, and can choose the wrong order."], "caution": "Some of these results are doubtful; see the notes after them.", "values": {"sites": {"U": {"Vzz_1e21_V_per_m2": null}, "Ni": {"Vzz_1e21_V_per_m2": 2.52, "asymmetry": 0.12, "isotope": "61Ni", "quadrupole_coupling_size_MHz": 9.87, "highest_NQR_line_MHz": 4.94}, "As1": {"Vzz_1e21_V_per_m2": -27.0, "asymmetry": 0.01, "Vzz_axis": "along c", "isotope": "75As", "quadrupole_coupling_size_MHz": 203, "highest_NQR_line_MHz": 102}, "As2": {"Vzz_1e21_V_per_m2": 5.13, "asymmetry": 0.12, "Vzz_axis": "along c", "isotope": "75As", "quadrupole_coupling_size_MHz": 38.6, "highest_NQR_line_MHz": 19.3}}}, "structure": {"origin_choice": 2, "cell": {"a": 3.963, "c": 9.308}, "sites": [["U", "2c", 0.25, 0.25, 0.2538], ["Ni", "2a", 0.75, 0.25, 0], ["As", "2b", 0.75, 0.25, 0.5], ["As", "2c", 0.25, 0.25, 0.8545]], "relaxed_in": "r²SCAN", "starting_structure": "a calculated one from the Materials Project"}, "ground_state": {"method": "r²SCAN", "program": "our DFT code", "energy_above_hull_meV_per_atom": 20, "magnetic_order": "antiferromagnetic"}, "notes_on_the_results": {"notes": ["In 10²¹ V/m², Vzz comes out as +3.1 (asymmetry 0.36) at U. That isn't given as a value, since the f shell may be partly filled, and this calculation can't be relied on for which of its orbitals are filled.", "By Löwdin's projections, As1's p orbital along the axis of Vzz holds 1.33 electrons, and the two across it 1.00 each on average; As2's p orbital along the axis of Vzz holds 1.22 electrons, and the two across it 1.25 each on average. These counts move charge from anions to cations, so they compare only between sites with like neighbours, and to about 0.03 electron. In our tests such counts followed large changes of a gradient, but not always those of about 10%.", "At Ni, a coarser mesh of k-points may change the gradient by up to a quarter, or by 0.04 × 10²¹ V/m² where it is small.", "The remaining notes are on the crystal's structure and ground state.", "The ground state's moments on uranium are the spins alone, without the orbital moments that spin–orbit coupling brings. The real moments on uranium, and their order, may be quite different, and in many such metals they vanish.", "A distortion to a lower symmetry strains the crystal by up to 0.5%, which is averaged out in the structure that is given."]}, "run_times": {"this_property": ["Our DFT code, r²SCAN single point with electric field gradients, 2 runs (16 atoms, spin-polarised): 3.9 min (300 k-points) and 4.4 min (640 k-points) on 16 vCPUs (AMD EPYC).", "Our DFT code, r²SCAN single point (16 atoms, 768 k-points, spin-polarised): 8.3 min on 16 vCPUs (AMD EPYC).", "Together these used 4.4 vCPU-hours."]}}